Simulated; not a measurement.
{"formula": "AlSbO4", "space_group": "I4_1md", "property": "spontaneous polarisation and its reversal", "method": {"name": "r²SCAN, by the Berry phase along a path from a relaxed non-polar structure, at 0 K", "program": "The DFT code, with our own scripts for that structure, the path, the branch and the barrier", "known_error": "No measurement tests this route's polarisation, but those of 22 ferroelectric phases were typically 28% from the measured ones in our tests."}, "notes": ["The polarisation by this route is the change from the reference, a non-polar structure halfway to the reversed crystal, on the one branch that the Berry phase follows over 7 points of a path from there to the crystal, which are interpolated and not relaxed. It is the charge that this route carries, and one that moves other atoms, or turns whole molecules, can give another size or the opposite sign.", "The reference was relaxed with its symmetry held, and is given with its own axes, origin and order of sites.", "The shifts of the crystal's sites run from the reference to the crystal, and are measured from the mean of the O atoms.", "The ideal field comes from the path's steepest slope of the energy against the polarisation, with the whole crystal turning over at once. Real crystals switch at far lower fields, by moving the walls between domains, if they don't break down first.", "The search went on to far references, which take a large shear, or a shift of over 1.2 Å for some atom or 0.56 Å as a root mean square.", "References were sought only in the crystal's primitive cell. An antipolar order that needs a larger cell wasn't tried, and could lie far lower, even below the crystal.", "The values leave out spin–orbit coupling.", "The remaining notes are on the crystal's structure and ground state.", "The gap in r²SCAN is typically 20 to 30% too narrow, by our tests."], "caution": "Some of these results are doubtful; see the notes after them.", "values": {"spontaneous_polarisation_μC_per_cm2": null, "switching_barrier_upper_bound_meV_per_atom": 343, "polar_well_depth_upper_bound_meV_per_atom": 244, "ideal_switching_field_upper_bound_MV_per_cm": 133, "polarisation_by_this_route_μC_per_cm2": 150, "its_components_along_the_axes_μC_per_cm2": {"c": 150}, "quanta_between_branches_μC_per_cm2": {"c": 77.8}, "shifts_along_the_polarisation_Å": {"Al": 0.78, "Sb": 0.7, "O1": 0.45, "O2": -0.45}, "reference_band_gap_eV": 1.94, "reference_energy_above_the_crystal_meV_per_atom": 244, "reference_structure": {"space_group": "I4_1/amd", "origin_choice": 2, "cell": {"a": 6.303, "c": 6.452}, "sites": [["Al", "4a", 0, 0.75, 0.125], ["Sb", "4b", 0, 0.25, 0.375], ["O", "16h", 0, 0.057, 0.6808]]}}, "structure": {"cell": {"a": 6.418, "c": 5.952}, "sites": [["Al", "4a", 0, 0, 0], ["Sb", "4a", 0, 0, 0.4858], ["O", "8b", 0, 0.1903, 0.75], ["O", "8b", 0, 0.1986, 0.2375]], "relaxed_in": "r²SCAN", "starting_structure": "a calculated one from the Open Quantum Materials Database"}, "ground_state": {"method": "r²SCAN", "program": "dft", "energy_above_hull_meV_per_atom": 0, "magnetic_order": "none"}, "notes_on_the_results": {"notes": ["The polarisation is given as this route's and not as the crystal's, since a path with a barrier of over 300 meV per atom doesn't show that a field could reverse the crystal.", "The path has a hump, 51% of the way from the crystal to the reference. It may be far smaller or absent on a better path, and another route could be easier. Without the hump, the barrier would be the reference's own height.", "The path has a gap at every point that was calculated.", "Another reference, in space group I4_1/amd, lies 762 meV per atom above the crystal. It gives no polarisation, since it has no gap, or one under 0.15 eV, in r²SCAN (whose gaps are usually too narrow).", "A far one, in space group Imma, lies 673 meV per atom above the crystal. It gives no polarisation, since it has no gap, or one under 0.15 eV, in r²SCAN (whose gaps are usually too narrow)."]}, "run_times": {"this_property": ["r²SCAN relaxation, 4 runs (12 atoms): from 5 s (4×4×4 k-mesh, 2 steps) to 20 s (72 k-points, 11 steps) on 4 vCPUs, summing to 46 s.", "r²SCAN relaxation, 3 runs (12 atoms): from 5 s (256 k-points, 5 steps) to 16 s (768 k-points, 5 steps) on 16 vCPUs, summing to 29 s.", "r²SCAN single point, 2 runs (12 atoms): 7 s (7×7×7 k-mesh) and 12 s (9×9×9 k-mesh) on 4 vCPUs (Intel Xeon).", "r²SCAN single point with band energies, 2 runs (12 atoms, 4×4×4 k-mesh): 5 s (bands at 59 k-points) and 5 s (bands at 3 k-points) on 4 vCPUs.", "r²SCAN single point with Berry-phase polarisation, 7 runs (12 atoms, 6×6×6 k-mesh): 5 to 18 s each on 4 vCPUs (AMD EPYC), summing to 53 s.", "Together these used 16 vCPU-minutes."]}}